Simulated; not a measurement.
{"formula": "InOCl", "space_group": "Pmmn", "property": "infrared spectrum", "method": {"name": "r²SCAN+rVV10, from the harmonic vibrations at Γ and the Born charges, with the response to a field in r²SCAN", "program": "dft", "known_error": "In our tests of r²SCAN on 200 measured infrared and Raman lines of 41 crystals, half of the frequencies were within 1.6% and nine in ten within 7%, soft ones worst, but no intensity was compared with a measurement."}, "notes": ["By symmetry, the optical modes are 3Ag + 3B2g + 3B3g, seen in Raman spectra alone; and 2B1u + 2B2u + 2B3u, seen in infrared spectra alone.", "Only a few kinds of bond are examined in naming a mode's motion, so it may also stretch others.", "The lines are at their harmonic, transverse frequencies. Stability away from Γ wasn't calculated. Intensities are areas, averaged over directions and for a mole of the formula as it's written. A relative one has the largest as 100, and is null where symmetry forbids the line. Brackets give the direction of the field that is absorbed. Only the main shares of the kinetic energy are given.", "The remaining notes are on the crystal's structure and ground state.", "The gap in r²SCAN+rVV10 is typically 20 to 30% too narrow, by our tests."], "caution": "The crystal's structure or ground state is in some doubt; see the notes after the results.", "structure": {"origin_choice": 2, "cell": {"a": 3.533, "b": 4.077, "c": 8.064}, "sites": [["In", "2a", 0.25, 0.25, 0.1233], ["O", "2b", 0.25, 0.75, 0.0459], ["Cl", "2b", 0.25, 0.75, 0.6535]], "relaxed_in": "r²SCAN+rVV10", "starting_structure": "a calculated one from the Materials Project"}, "values": {"infrared_active_lines": 6, "strongest_line_cm-1": 488, "its_intensity_km_per_mol": 506, "total_intensity_km_per_mol": 1201, "highest_polar_longitudinal_frequency_cm-1": 610, "lines": [{"frequency_cm-1": 78, "symmetry": "B2u (∥ b)", "relative_intensity": 3, "raman_active": false, "kinetic_energy": "Cl 79%, In 20%"}, {"frequency_cm-1": 84, "symmetry": "B3g", "relative_intensity": null, "raman_active": true, "kinetic_energy": "Cl 99%"}, {"frequency_cm-1": 103, "symmetry": "B2g", "relative_intensity": null, "raman_active": true, "kinetic_energy": "In 64%, Cl 36%"}, {"frequency_cm-1": 161, "symmetry": "B3g", "relative_intensity": null, "raman_active": true, "kinetic_energy": "In 96%"}, {"frequency_cm-1": 161, "symmetry": "Ag", "relative_intensity": null, "raman_active": true, "kinetic_energy": "In 67%, Cl 33%"}, {"frequency_cm-1": 174, "symmetry": "B3u (∥ a)", "relative_intensity": 12, "raman_active": false, "kinetic_energy": "Cl 78%, In 17%"}, {"frequency_cm-1": 190, "symmetry": "B2g", "relative_intensity": null, "raman_active": true, "kinetic_energy": "Cl 64%, In 34%"}, {"frequency_cm-1": 274, "symmetry": "B1u (∥ c)", "relative_intensity": 14, "raman_active": false, "kinetic_energy": "Cl 77%, In 23%"}, {"frequency_cm-1": 290, "symmetry": "B3u (∥ a)", "relative_intensity": 77, "raman_active": false, "kinetic_energy": "O 85%", "motion": "stretches In–O"}, {"frequency_cm-1": 304, "symmetry": "Ag", "relative_intensity": null, "raman_active": true, "kinetic_energy": "Cl 56%, In 31%"}, {"frequency_cm-1": 357, "symmetry": "Ag", "relative_intensity": null, "raman_active": true, "kinetic_energy": "O 86%", "motion": "stretches In–O"}, {"frequency_cm-1": 427, "symmetry": "B2g", "relative_intensity": null, "raman_active": true, "kinetic_energy": "O 97%", "motion": "stretches In–O"}, {"frequency_cm-1": 450, "symmetry": "B1u (∥ c)", "relative_intensity": 31, "raman_active": false, "kinetic_energy": "O 90%", "motion": "stretches In–O"}, {"frequency_cm-1": 488, "symmetry": "B2u (∥ b)", "relative_intensity": 100, "raman_active": false, "kinetic_energy": "O 89%", "motion": "stretches In–O"}, {"frequency_cm-1": 641, "symmetry": "B3g", "relative_intensity": null, "raman_active": true, "kinetic_energy": "O 97%", "motion": "stretches In–O"}]}, "ground_state": {"method": "r²SCAN+rVV10", "program": "dft", "energy_above_hull_meV_per_atom": 0, "magnetic_order": "none"}, "notes_on_the_results": {"notes": ["The Born charges, as means over directions and each element's atoms, are 3.15 for In, −2.09 for O and −1.06 for Cl. A line's dipole needn't follow from the mean Born charges, since their principal values run from −2.65 to −1.50 for O and from −1.55 to −0.53 for Cl.", "The remaining notes are on the crystal's structure and ground state.", "Learned potentials relaxed some other structures of this formula and put them higher, and DFT didn't calculate them, so one may still be lower."]}, "run_times": {"this_property": ["r²SCAN+rVV10 finite-difference Γ-point phonons with their ground state (6 atoms, 80 k-points): 15 s on 16 vCPUs (AMD EPYC).", "r²SCAN DFPT permittivity and Born charges with their ground state (6 atoms, 80 k-points, further k-points of its own for the field's response): 21 s on 4 vCPUs (AMD EPYC).", "Together these used 5.4 vCPU-minutes."]}}